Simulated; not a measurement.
{"formula": "Zr4CoP", "space_group": "P4/mcc", "property": "surface energy and work function", "of": {"face": "(0 0 1)", "terminations": ["4 Zr, with CoP at 1.37 Å beneath it as cut", "CoP, with 4 Zr at 1.36 Å beneath it as cut"]}, "method": {"name": "r²SCAN on a slab", "program": "dft", "known_error": "In our r²SCAN tests on four faces of Fe and Ni, work functions were 0.25 to 1.0 eV too low, and Fe's mean surface energy matched measurement; other magnets' are untested."}, "notes": ["The slab was started in the crystal's magnetic order, and no other was tried at the face.", "The surface stress is rough: in our test on one face of a metal, it went from 0.8 to 1.9 N/m with the mesh and the thickness.", "The slab's two sides differ, so its energy and stress are their means, and any pair of numbers is in the order of the terminations.", "The slab is bare and stoichiometric. A learned potential (PET-OMat) chose its cut and starting positions, from which r²SCAN relaxed it, with its middle held. A reconstruction may have been missed, and no other thickness was tried.", "The remaining notes are on the crystal's structure and ground state.", "r²SCAN puts the magnetic metals Cr, Fe and Co too low in energy beside many of their compounds, so one that has been made can seem unstable, most of all where that element is among its competing phases."], "caution": "Some of these results are doubtful; see the notes after them.", "values": {"mean_surface_energy_J_per_m2": 1.81, "work_function_eV": [3.71, 4.17], "mean_tensile_surface_stress_averaged_over_directions_N_per_m": 0.3, "outer_atoms_move_out_from_slab_middle_A": [{"Zr": -0.16}, {"Co": -0.19, "P": -0.38}]}, "structure": {"cell": {"a": 6.387, "c": 5.46}, "sites": [["Zr", "8m", 0.1592, 0.3307, 0], ["Co", "2a", 0, 0, 0.25], ["P", "2c", 0.5, 0.5, 0.25]], "relaxed_in": "r²SCAN", "starting_structure": "a calculated one from the Materials Project", "slab": {"atoms": 24, "thickness_A": 10.9, "surface_cell": {"a": 6.39, "b": 6.39, "gamma": 90.0}}}, "ground_state": {"method": "r²SCAN", "program": "dft", "energy_above_hull_meV_per_atom": 117, "magnetic_order": "ferrimagnetic", "kind_of_order_is_decided_in_this_method": false}, "notes_on_the_results": {"notes": ["Those differ slightly, which adds to the error of any difference between the runs, and can by itself fail a check.", "The cut breaks 29.4 Zr–Zr (3.14 to 3.48 Å), 9.8 Zr–Co (2.71 Å), 9.8 Zr–P (2.79 Å), 2.5 Co–Co (2.73 Å) and 2.5 P–P (2.73 Å) bonds per nm², for the two new faces together.", "Another cut of this face gives 1.79 J/m².", "The remaining notes are on the crystal's structure and ground state.", "The magnetic order is undecided, since the lowest states are too close to rank with confidence. DFT often gives a metal weak moments that the real one lacks, so this one's may not be real."]}, "run_times": {"this_property": ["The learned potential PET-OMat, first guess at the structure, which DFT may not use (12 atoms): 11 s on 4 vCPUs (Intel Xeon).", "The learned potential PET-OMat, screening and relaxations of candidate slabs, 4 runs (at most 96 atoms): from 34 s (1 face) to 2.2 min (13 faces) on 16 vCPUs, summing to 4.6 min.", "r²SCAN relaxation in a fixed cell, 6 runs (spin-polarised, cell with vacuum): from 1.7 min (24 atoms, 42 k-points, 6 steps) to 15 min (48 atoms, 18 k-points, 10 steps) on 16 vCPUs, summing to 38 min.", "r²SCAN single point, 14 runs: from 32 s (12 atoms, 990 k-points) to 6.5 min (36 atoms, 63 k-points, spin-polarised, cell with vacuum) on 16 vCPUs, summing to 28 min.", "r²SCAN relaxation in a fixed cell, with its SCF unconverged (24 atoms, 36 k-points, spin-polarised, cell with vacuum): 5.0 min on 16 vCPUs (AMD EPYC).", "r²SCAN relaxation in a fixed cell (24 atoms, 36 k-points, spin-polarised, cell with vacuum, 6 steps): 28 min on 16 vCPUs (AMD EPYC).", "Together these used 28 vCPU-hours.", "These runs were for 5 cuts of its faces together."]}}